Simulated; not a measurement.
{"formula": "BiTeSe", "space_group": "C2/m", "property": "spin–orbit splittings at the band edges", "method": {"name": "r²SCAN with spin–orbit coupling", "program": "dft", "known_error": "In our tests on 11 semiconductors with no atom heavier than tellurium, r²SCAN's split-off energies were typically 5% under the measured ones (in Carrier and Wei, arXiv:cond-mat/0403409), while its gaps are usually too narrow, and its spin splittings have had only one test against measurement (Sakano et al., arXiv:1205.3005)."}, "notes": ["The bands, and so the gap, were made self-consistent with spin–orbit coupling, with no atom moved.", "The crystal has an inversion, which with time reversal keeps every level twofold, so no band's spins are split.", "Coordinates of k are in the reciprocal axes of the conventional cell.", "The remaining notes are on the crystal's structure and ground state.", "The ground state's two gaps alone don't show whether spin–orbit coupling has inverted the bands.", "Without spin–orbit coupling, the gap in r²SCAN+rVV10 of a compound of Pb, Bi or Po can be far wider than the real one, as it is in PbTe and Bi₂Te₃.", "With spin–orbit coupling a gap in r²SCAN+rVV10 is usually too narrow, unless the bands are inverted, so it needn't be nearer the real one than the gap without."], "caution": "Some of these results are doubtful; see the notes after them.", "values": {"r²SCAN_gap_without_the_coupling_eV": 0.39, "r²SCAN_gap_with_the_coupling_eV": 0.24, "valence_top_at": "zone-boundary point k = (1, 0, −0.5)", "conduction_bottom_at": "near k = (0.69, 0, −0.38)", "valence_spin_splitting_meV": 0, "valence_spin_splitting_coefficient_α_eV_Å": 0, "conduction_spin_splitting_meV": 0, "conduction_spin_splitting_coefficient_α_eV_Å": 0}, "structure": {"cell": {"a": 15.95, "b": 4.333, "c": 5.95, "beta": 106.44}, "sites": [["Bi", "4i", 0.1621, 0, 0.2492], ["Te", "4i", 0.4809, 0, 0.7525], ["Se", "4i", 0.2086, 0, 0.7227]], "relaxed_in": "r²SCAN+rVV10", "starting_structure": "a calculated one from the Alexandria database"}, "ground_state": {"method": "r²SCAN+rVV10", "program": "dft", "energy_above_hull_meV_per_atom": 52, "magnetic_order": "none"}, "notes_on_the_results": {"notes": ["In so narrow a gap the coupling may have inverted the bands, which this calculation doesn't check.", "Without the coupling, neither edge is a threefold level that lies clear of the other bands, so no split-off energy is given."]}, "run_times": {"this_property": ["r²SCAN single point, 2 runs (6 atoms): 4 s (48 k-points) and 12 s (200 k-points) on 4 vCPUs (AMD EPYC).", "r²SCAN single point with band energies (6 atoms, 120 k-points, bands at 184 k-points): 9 s on 16 vCPUs (AMD EPYC).", "r²SCAN single point with band energies, 4 runs (6 atoms, 120 k-points): from 11 s (bands at 30 k-points) to 15 s (bands at 71 k-points) on 4 vCPUs (AMD EPYC), summing to 52 s.", "r²SCAN+SOC single point with band energies (6 atoms, 80 k-points, with a search for the band edges over many further k-points): 11 s on 16 vCPUs (AMD EPYC).", "Together these used 9.9 vCPU-minutes."]}}